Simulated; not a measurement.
{"film": "amorphous In–Ga–Zn oxide (In:Ga:Zn = 1:1:2)", "defect": "one added H", "method": "Plane-wave PAW DFT in VASP 6.6.1, with the potentials In_d, Ga_d_GW, Zn, O and H, at 450 eV, in a periodic amorphous cell of about 72 metal atoms, made self-consistent at the one k-point (¼, ¼, ¼). Each run begins with a rough one in PBEsol, which in a charged cell gives a BRMIX warning, as it starts from neutral atoms. Every run is a single point at a structure that r²SCAN relaxed in our DFT code, in a cell that a learned potential had quenched. A defect's structure is a minimum from a search about one site. It needn't be the lowest there, nor its charge the stable one. The cell has one defect for about 100 O, and a uniform background cancels any charge. Its O are matched to the perfect film's by the least movement, which also names any vacant site, and a distance from the defect is from the nearest of that site and its H. r²SCAN and LAK are meta-GGAs, and HSE06 is a screened hybrid. A quadrupole coupling, as NMR sees it, is C_Q = eQV_zz/h, where V_zz is the largest principal value in size of the electric field gradient at the nucleus, with the atoms at rest and no spin. η is that tensor's asymmetry, from 0 to 1, and near 1 the sign of C_Q means little. Q is 2.85783 for ²H, −25.58 for ¹⁷O, 772 for ¹¹⁵In, 107 for ⁷¹Ga and 122 for ⁶⁷Zn, in mb (Pyykkö, Mol. Phys. 116, 1328, 2018), the last good to 8%. The cores are frozen, so their polarisation is left out. The atoms described are any H, any hydroxyl's O, the nearest metal to any H on metal and, where electrons are trapped, the nearby metal or pair of metals whose spheres gain most s electrons in r²SCAN. Beside an H, those must also match the metals that hold the electrons in our DFT code. If that leaves no O or no metal, the most changed one is added, which is that within 4 Å whose 1s level the defect moves most, up or down. In, Ga and Zn count as bonded to O within 2.65, 2.35 and 2.5 Å, and to H within 2.45, 2.2 and 2.25, and H to O within 1.3.", "film's_making": "The film is modelled by 8 cubic, periodic and stoichiometric cells of 162 atoms, with no surface and no hydrogen of their own. A learned potential cooled each from a melt, at 30 K/ps from 1,900 to 700 K, at no pressure. Most compositions were cooled more slowly, but those like this one then tend to crystallise. r²SCAN relaxed the cells to zero pressure, though a cube keeps a shear stress of about 1 GPa, and aged them: it put a vacancy (neutral, and +2) or a proton at each O, or a hydride beside each metal atom, relaxed, undid that and relaxed again, and kept any form that was over 0.04 eV lower with no O–O or metal–metal bond. A wider search can still find lower ones. A sputtered or ALD film isn't made so, and its structure may differ.", "known_errors": "Against PySCF's r²SCAN with all electrons in 11 small molecules, the gradients at In, Ga and Zn were on average 10 to 12% too small with the usual potentials, and 2 to 4% with semicore ones, which free the next s and p shells. With either they were about 4% too small at O, and 3% too large at H. In four cells of amorphous InGaZnO₄, semicore potentials raised In's by 10%, Ga's by 9% and Zn's by 4%. No value here is corrected for that. In five defects' cells with the usual potentials, a cutoff of 600 eV or four k-points moved an element's in r²SCAN by under 1% on average. No larger cell was tried, and no second code has repeated a film.", "lab_check": "Against seven measured couplings of Zn, Ga and O in crystalline oxides and hydroxides, r²SCAN's median miss was 20%, which misses our bar of 15%, LAK's 20% and HSE06's 18%. r²SCAN's were 20 to 26% too small at three Ga, 43% at the one Zn, and up to 17% too large at three O. With semicore potentials, which we tried afterwards, its median miss was 18%. We found none at In or H, or in a film.", "series": "Quadrupole couplings: added H atoms in amorphous In–Ga–Zn oxide (In:Ga:Zn = 1:1:2)", "cell": {"name": "cell 3, site 87", "atoms_with_no_defect": "In18 Ga18 Zn36 O90", "side_Å": 12.61, "film's_density_g/cm³": 5.67}, "charge": "+1", "hydrogen_is": "a hydroxyl", "atoms_within_4_Å_of_the_defect_or_described_below,_by_their_numbers_in_this_cell,_xyz_in_Å": "H 162: 0.00 0.00 0.00; O 142: -0.70 0.63 0.29; O 152: 1.77 -0.55 -0.42; Ga 29: -1.70 1.23 -1.28; O 123: -0.26 0.69 -2.43; Zn 66: 1.62 1.04 -1.70; Zn 67: -2.06 -0.10 1.57; Ga 32: 2.12 -0.77 1.40; In 8: 0.55 2.35 1.28; O 130: 1.70 0.85 2.13; O 134: 1.16 2.65 -0.71; Zn 38: -1.08 -1.07 -2.62; O 87: 1.13 -2.10 2.19; O 138: -2.77 -1.74 0.81; Ga 28: 2.29 -2.12 -1.27; O 160: -2.86 -0.08 -1.82; O 83: 0.83 -2.37 -2.37; O 157: -1.16 -0.23 3.28; O 159: -1.94 2.98 -0.98; O 74: -3.44 1.18 1.03; Zn 49: 0.61 0.59 3.74; O 117: -1.22 3.10 1.97", "nuclei": [{"nucleus": "²H of atom 162", "is": "a hydroxyl's H", "neighbours_(and_how_many_O_each_metal_has)": "nearest O at 0.981 and 1.90 Å; its O has Ga at 1.95 Å (4 O), Zn at 2.01 Å (4 O), In at 2.35 Å (5 O)", "C_Q_MHz": {"r²SCAN": 0.243, "LAK": 0.242, "HSE06": 0.244}, "η": {"r²SCAN": 0.04, "LAK": 0.04, "HSE06": 0.04}}, {"nucleus": "¹⁷O of atom 142", "is": "a hydroxyl's O", "neighbours_(and_how_many_O_each_metal_has)": "Ga at 1.95 Å (4 O), Zn at 2.01 Å (4 O), In at 2.35 Å (5 O); H at 0.981 Å", "from_the_defect_Å": 0.98, "in_the_perfect_film": "Ga at 1.84 Å (4 O), Zn at 1.91 Å (4 O), In at 2.12 Å (5 O)", "moved_from_there_Å": 0.13, "in_the_perfect_film_in_r²SCAN": {"C_Q_MHz": 3.68, "η": 0.62}, "C_Q_MHz": {"r²SCAN": -5.67, "LAK": -5.93, "HSE06": -5.7}, "η": {"r²SCAN": 0.36, "LAK": 0.34, "HSE06": 0.37}}, {"nucleus": "⁷¹Ga of atom 29", "is": "the most changed metal within 4 Å", "neighbours": "O at 1.79, 1.84, 1.92 and 1.95 Å; nearest metal Zn at 2.73 Å", "from_the_defect_Å": 2.45, "in_the_perfect_film": "O at 1.81, 1.84, 1.87 and 1.93 Å; nearest metal Zn at 2.72 Å", "moved_from_there_Å": 0.12, "in_the_perfect_film_in_r²SCAN": {"C_Q_MHz": 19.8, "η": 0.5}, "C_Q_MHz": {"r²SCAN": -27.5, "LAK": -27.8, "HSE06": -28.9}, "η": {"r²SCAN": 0.8, "LAK": 0.8, "HSE06": 0.77}}], "other_atoms_within_4_Å": {"columns": "the atom (and its neighbours), its distance from the defect in Å, C_Q in MHz in the perfect film in r²SCAN, the same here in r²SCAN, LAK and HSE06, and η here in r²SCAN", "rows": ["O 152 (Ga2Zn) 1.90 6.02 4.61 4.24 4.82 0.48", "O 123 (GaZn3) 2.54 0.95 -1.25 -1.24 -1.29 0.73", "Zn 66 (4 O) 2.57 11.9 12.4 12.7 12.7 0.94", "Zn 67 (4 O) 2.59 15.2 -15.0 -15.4 -15.8 0.92", "Ga 32 (4 O) 2.66 9.8 8.0 8.0 8.3 0.70", "In 8 (5 O) 2.73 -105 210 210 224 0.91", "O 130 (InGaZn) 2.86 -2.36 -2.92 -2.72 -3.14 0.72", "O 134 (InGaZn) 2.97 4.40 5.06 4.81 5.21 0.34", "Zn 38 (5 O) 3.03 -36.5 -33.4 -33.9 -34.8 0.81", "O 87 (Ga2Zn) 3.23 5.01 4.69 4.29 4.97 0.56", "O 138 (InZn3) 3.37 2.54 2.71 2.51 2.81 0.85", "Ga 28 (4 O) 3.37 6.2 7.4 7.5 7.9 0.41", "O 160 (GaZn3) 3.40 -4.57 -4.62 -4.39 -4.81 0.77", "O 83 (InGa2Zn) 3.45 3.35 3.33 3.16 3.46 0.67", "O 157 (Zn4) 3.48 -2.43 -2.64 -2.46 -2.77 0.85", "O 159 (GaZn2) 3.69 4.16 -4.28 -4.14 -4.44 0.97", "O 74 (GaZn2) 3.77 5.12 4.91 4.54 5.09 0.56", "Zn 49 (4 O) 3.84 -15.8 -16.3 -16.5 -17.0 0.57", "O 117 (In2Zn) 3.87 4.65 5.41 5.00 5.68 0.61"]}, "run_times": ["r²SCAN ground state, with core levels and field gradients, in VASP, 2 runs (162 to 163 atoms): 491 to 554 s each on 16 vCPUs (Intel Xeon).", "LAK ground state, with core levels and field gradients, in VASP (163 atoms): 739 s on 16 vCPUs (Intel Xeon).", "HSE06 ground state, with core levels and field gradients, in VASP (163 atoms): 3,241 s on 16 vCPUs (AMD EPYC)."]}